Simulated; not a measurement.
{"formula": "SbPS4", "space_group": "C222_1", "property": "spin–orbit splittings at the band edges", "method": {"name": "r²SCAN with spin–orbit coupling", "program": "dft", "known_error": "In our tests on 11 semiconductors with no atom heavier than tellurium, r²SCAN's split-off energies were typically 5% under the measured ones (in Carrier and Wei, arXiv:cond-mat/0403409), while its gaps are usually too narrow, and its spin splittings have had only one test against measurement (Sakano et al., arXiv:1205.3005)."}, "notes": ["The bands, and so the gap, were made self-consistent with spin–orbit coupling, with no atom moved.", "Coordinates of k are in the reciprocal axes of the conventional cell.", "The remaining notes are on the crystal's structure and ground state.", "The gap in r²SCAN+rVV10 is typically 20 to 30% too narrow, by our tests."], "values": {"r²SCAN_gap_without_the_coupling_eV": 2.07, "r²SCAN_gap_with_the_coupling_eV": 1.98, "valence_top_at": "near k = (0, 0.92, 0)", "conduction_bottom_at": "near k = (0, 1, 0.38)", "valence_spin_splitting_meV": 17, "valence_spin_splitting_coefficient_α_eV_Å": 0.19, "conduction_spin_splitting_meV": 110, "conduction_spin_splitting_coefficient_α_eV_Å": 0.73}, "structure": {"cell": {"a": 6.787, "b": 9.178, "c": 9.858}, "sites": [["Sb", "4a", 0.2267, 0, 0], ["P", "4b", 0, 0.2325, 0.25], ["S", "8c", 0.0209, 0.3454, 0.068], ["S", "8c", 0.2565, 0.1222, 0.251]], "relaxed_in": "r²SCAN+rVV10", "starting_structure": "a calculated one from the Alexandria database"}, "ground_state": {"method": "r²SCAN+rVV10", "program": "dft", "energy_above_hull_meV_per_atom": 83, "magnetic_order": "none"}, "notes_on_the_results": {"notes": ["Without the coupling, the valence edge at the zone-boundary point k = (0, 1, 0) has three levels within 223 meV. With it, the second pair of levels there lies 80 meV lower than the first, and the third 232 meV lower. The closest fit to one threefold level has a split-off energy of 54 meV. That doesn't count as a value, since unrelated levels can fit an energy so far under their spread by chance.", "Without the coupling, the conduction edge isn't a threefold level that lies clear of the other bands, so it gets no split-off energy.", "Spins at the valence edge: the band's two branches lie 17 meV apart. The edge lies 0.057 Å⁻¹ from the zone-boundary point k = (0, 1, 0), where time reversal makes them meet, and 7.7 meV higher than the band there. Near that point they part by 2αk, with a linear coefficient α of 0.19 eV Å along [0 1 0] and next to nothing across it. The spins keep mostly to one axis, along [0 1 0]. Their component along it makes up 98% of their squared length, with each direction of k weighted by its splitting squared. Rashba's pattern makes up 0% of the spins' squared length, with the same weights.", "Spins at the conduction edge: the band's two branches lie 106 meV apart. The edge lies 0.080 Å⁻¹ from the zone-boundary point k = (0, 1, 0.5), where time reversal makes them meet, and 34 meV lower than the band there. Near that point they part by 2αk, with a linear coefficient α of 0.73 eV Å along [0 0 1] and next to nothing across it. The spins keep mostly to one axis, along [0 0 1]. Their component along it makes up 100% of their squared length, with each direction of k weighted by its splitting squared. Rashba's pattern makes up 0% of the spins' squared length, with the same weights.", "The remaining notes are on the crystal's structure and ground state.", "The crystal lies 83 meV per atom above another structure of this formula, a measured one (COD 4101248) in space group P-1, whose strongest bonds, judged by their lengths, form chains."]}, "run_times": {"this_property": ["r²SCAN single point, 2 runs (12 atoms): 13 s (32 k-points) and 20 s (144 k-points) on 4 vCPUs (Intel Xeon).", "r²SCAN single point with band energies, 3 runs (12 atoms, 32 k-points): from 14 s (bands at 7 k-points) to 34 s (bands at 57 k-points) on 4 vCPUs (Intel Xeon), summing to 74 s.", "r²SCAN+SOC single point with band energies (12 atoms, 32 k-points, with a search for the band edges over many further k-points): 43 s on 16 vCPUs (Intel Xeon).", "Together these used 19 vCPU-minutes."]}}